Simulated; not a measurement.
{"formula": "ZnZr(SO4)3", "space_group": "R3c", "property": "piezoelectric response", "method": {"name": "r²SCAN, from the Berry phases and stresses of strained cells, the Born charges and the vibrations at Γ, at 0 K", "program": "dft", "known_error": "In our tests of r²SCAN on three crystals like wurtzite, d₃₃ was 2 to 20% from the measured one, and a soft crystal's coefficients, or those whose electrons' and atoms' parts largely cancel, can be much further off."}, "notes": ["The remaining notes are on the crystal's structure and ground state.", "The gap in r²SCAN is typically 20 to 30% too narrow, by our tests."], "values": {"largest_longitudinal_e_C_per_m2": null, "largest_longitudinal_d_pC_per_N": null, "largest_shear_d_pC_per_N": null, "size_of_hydrostatic_d_pC_per_N": null, "largest_longitudinal_g_mV_m_per_N": null, "largest_thickness_coupling_k2_percent": null, "largest_shear_thickness_coupling_k2_percent": null, "largest_clamped_film_e31f_C_per_m2": null, "largest_harvesting_figure_GPa": null, "e_C_per_m2": null, "d_pC_per_N": null}, "structure": {"cell": {"a": 8.74, "c": 22.583}, "sites": [["Zn", "6a", 0, 0, 0.0005], ["Zr", "6a", 0, 0, 0.2105], ["S", "18b", 0.0121, 0.2945, 0.1021], ["O", "18b", 0.0285, 0.2083, 0.7615], ["O", "18b", 0.0384, 0.2132, 0.0501], ["O", "18b", 0.1534, 0.4644, 0.8222], ["O", "18b", 0.1598, 0.4693, 0.112]], "relaxed_in": "r²SCAN", "starting_structure": "a calculated one from the Materials Project"}, "ground_state": {"method": "r²SCAN", "program": "dft", "energy_above_hull_meV_per_atom": 0, "magnetic_order": "none"}, "notes_on_the_results": {"notes": ["No reliable coefficients were found. A vibration at Γ is imaginary, at 53i cm⁻¹, so in r²SCAN the crystal would distort, unless zero-point motion or heat holds it. The response to a strain is given only at a minimum. That vibration's kinetic energy is 99% O. Moving the atoms along the vibration at 53i cm⁻¹ would lower the space group to R3."]}, "run_times": {"this_property": ["r²SCAN DFPT Γ-point phonons, permittivity and Born charges with their ground state (34 atoms, 25 k-points, further k-points of its own for the field's response): 2.7 min on 16 vCPUs (Intel Xeon)."]}}